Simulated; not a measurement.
{"formula": "Pd2AuGe4", "space_group": "R-3m", "property": "optical response and colour of a metal", "method": {"name": "r²SCAN", "program": "dft", "known_error": "In our tests on 21 metals, its reflectance near 633 nm missed the measured one by 4 percentage points in the median, but by 19 to 28 in copper, TiN and AuAl₂, and in an earlier test by 38 in VN."}, "notes": ["The spectrum is that of independent particles, without local fields or spin–orbit coupling. The free electrons' damping isn't calculated, but taken as 0.1 eV. The transitions between bands are smeared by 0.1 eV, and their lifetimes, which would smooth peaks and dips, are left out.", "A reflectance is a flat surface's at normal incidence, and the colour is that of its mirror reflection in daylight. They and ε are means over polarisations. The film is free-standing and has that mean ε, and the sunlight is AM1.5G. The sphere is far smaller than the wavelength, and a value for a range is a mean over photon energy. The dip is the lowest clear local minimum from 390 to 750 nm, and its place is only rough.", "The lowest plasmon is taken as the first energy at which ε₁ rises through zero with an ε₂ under 2, or under 5 if that zero is sharp. The strongest peak of energy loss can lie far higher. Over 8 eV ε₁ often grazes zero, so the plasmon can be many eV wide, and another zero could have counted. Its energy hasn't been tested against measurement."], "values": {"unscreened_plasma_energy_of_free_electrons_eV": 6.29, "least_unscreened_plasma_energy_over_polarisations_eV": 5.57, "polarisation_of_plasmon_and_onset": "across c", "lowest_plasmon_eV": 16.41, "interband_onset_eV": null, "reflectance_percent": {"450 nm": 64, "550 nm": 65, "633 nm": 61, "650 nm": 61}, "permittivity_at_633_nm": {"ε1": -6.4, "ε2": 23}, "dip_in_reflectance": {"wavelength_nm": 640, "reflectance_percent": 61}, "interband_ε2": {"0.5 eV": 80, "0.75 eV": 47, "1 eV": 33, "1.25 eV": 32, "1.5 eV": 25, "2 eV": 23, "3 eV": 11, "5 eV": 6.2}, "plasmonic_quality_−ε1/ε2_at_633_nm": 0.28, "colour_CIELAB": {"L*": 84, "a*": -2, "b*": 0, "C*": 2}, "sunlight_absorbed_by_an_opaque_piece_percent": 30, "daylight_through_a_10_nm_film_percent": 18, "width_of_hyperbolic_range_eV": 0.0, "absorption_of_a_small_sphere_in_water_um2_per_um3": {"400 to 700 nm": 14, "700 to 1350 nm": 4.1}, "mean_interband_ε2_from_800_to_2500_nm": 39}, "structure": {"cell": {"a": 4.033, "c": 27.095}, "sites": [["Pd", "6c", 0, 0, 0.1011], ["Au", "3a", 0, 0, 0], ["Ge", "6c", 0, 0, 0.1959], ["Ge", "6c", 0, 0, 0.3857]], "relaxed_in": "r²SCAN", "starting_structure": "a calculated one from the Alexandria database"}, "ground_state": {"method": "r²SCAN", "program": "dft", "energy_above_hull_meV_per_atom": 109, "magnetic_order": "none"}, "notes_on_the_results": {"notes": ["The free electrons' plasma energy is 6.29 eV (6.6 across c and 5.6 along c). The plasmon is given for light polarised across c, where the crystal conducts best. With the transitions between bands, the lowest plasmon lies at 16.41 eV, where that polarisation's ε₁ rises through zero and ε₂, with the free electrons' part, is 0.84.", "For light polarised across c, the ε₂ of the transitions between bands is already over 1 at 0.3 eV, the lowest energy that is looked at, so no onset is given. A clear window, in which it stays under 1 just above the plasmon, is looked for only where the plasmon lies under 5 eV.", "At 633 nm, depending on the polarisation, it reflects 64% across c and 56% along c, a contrast of 9 points by the unrounded values.", "The absorption of a small sphere of it in water has no strong, clear peak between 0.5 and 5 eV, but rises to 81 μm² per μm³ by 5 eV. The sphere's plasmon needs ε₁ near −3.5 and a small ε₂."]}, "run_times": {"this_property": ["r²SCAN single point with independent-particle optics (7 atoms, 578 k-points, 289-point k-mesh for the optics, 105 bands, k·p interpolation between the k-points): 2.4 min on 4 vCPUs (Intel Xeon)."]}}